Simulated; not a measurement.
{"formula": "Ba3Fe2O5Te", "space_group": "P4/mmm", "property": "Bader charges", "method": {"name": "r²SCAN, with Bader's analysis of the density", "program": "our DFT code", "known_error": "In our tests on over 100 crystals, our DFT code's and VASP's mean charges of an element differed by 0.01 e in the median, and by about 0.3 e at most, in perchlorates, where our DFT code's match a calculation with all the electrons."}, "notes": ["Sites are numbered by element in the order of the structure's list, and are given only where an element's atoms differ by 0.05 e or more.", "A Bader charge is not an oxidation state: in a salt it's usually smaller, and in an alloy it also counts how the atoms share the space.", "Our own script averages the atoms' charges, and gives any maximum of the density on a bond between two like atoms of a non-metal or metalloid to those atoms.", "The values leave out spin–orbit coupling.", "The remaining notes are on the crystal's structure and ground state.", "The ground state's two gaps alone don't show whether spin–orbit coupling has inverted the bands.", "With spin–orbit coupling a gap in r²SCAN is usually too narrow, unless the bands are inverted, so it needn't be nearer the real one than the gap without.", "r²SCAN can choose the wrong magnetic order, or give one to a crystal that really has none."], "caution": "The crystal's structure or ground state is in some doubt; see the notes after the results.", "values": {"mean_charges_e": {"Ba": 1.49, "Fe": 1.7, "O": -1.31, "Te": -1.33}, "charges_of_unlike_sites_e": {"Ba1": 1.58, "Ba2": 1.44, "O1": -1.25, "O2": -1.32}, "mean_basin_volumes_Å3": {"Ba": 23.2, "Fe": 9.2, "O": 13.2, "Te": 42.5}}, "structure": {"cell": {"a": 4.048, "c": 12.009}, "sites": [["Ba", "1a", 0, 0, 0], ["Ba", "2g", 0, 0, 0.3276], ["Fe", "2h", 0.5, 0.5, 0.156], ["O", "1c", 0.5, 0.5, 0], ["O", "4i", 0, 0.5, 0.1792], ["Te", "1d", 0.5, 0.5, 0.5]], "relaxed_in": "r²SCAN", "starting_structure": "a calculated one from the Materials Project"}, "ground_state": {"method": "r²SCAN", "program": "our DFT code", "energy_above_hull_meV_per_atom": 29, "magnetic_order": "antiferromagnetic"}, "notes_on_the_results": {"notes": ["The remaining notes are on the crystal's structure and ground state.", "Without a U, the gap in r²SCAN of a compound with moments on an open d shell can be several times too narrow."]}, "run_times": {"this_property": ["Our DFT code, r²SCAN single point with Bader charges (22 atoms, 100 k-points, spin-polarised): 27 s on 16 vCPUs (AMD EPYC)."]}}